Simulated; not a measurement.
{"formula": "NiPt9Cu2", "space_group": "P4/mmm", "property": "electric field gradients and quadrupole couplings", "method": {"name": "r²SCAN", "program": "our DFT code", "known_error": "These runs use our DFT code's usual PAW data, as the ground state did."}, "notes": ["The gradients are for atoms at rest. Vzz is the tensor's principal value of largest size. A coupling is the size of eQVzz/h, for the isotope's tabulated quadrupole moment Q (Stone, IAEA, INDC(NDS)-0833, 2021). A site's number counts its element's sites in the structure's order.", "Spin–orbit coupling is left out, which can move the gradients at and beside Pt. In our tests it moved some heavy elements' by next to nothing, and Bi's in Bi₂Se₃ by over half.", "The gradients are those of the magnetic state, whose order, uneven filling of the orbitals or slight distortion can give a site a gradient or an asymmetry that the structure's symmetry forbids. Where it makes a site's atoms differ, the largest is given. An NQR line leaves out the hyperfine field of that order, which would split it.", "The remaining notes are on the crystal's structure and ground state.", "r²SCAN can give a metal moments that are too large, or that the real one lacks, and can choose the wrong order."], "caution": "Some of these results are doubtful; see the notes after them.", "values": {"sites": {"Ni": {"Vzz_1e21_V_per_m2": 6.0, "asymmetry": 0.0, "isotope": "61Ni", "quadrupole_coupling_size_MHz": 23.5, "highest_NQR_line_MHz": 11.8}, "Pt1": {"Vzz_1e21_V_per_m2": -2.95, "asymmetry": 0.0, "Vzz_axis": "along c"}, "Pt2": {"Vzz_1e21_V_per_m2": -3.94, "asymmetry": 0.21, "Vzz_axis": "at right angles to c"}, "Pt3": {"Vzz_1e21_V_per_m2": -3.47, "asymmetry": 0.0, "Vzz_axis": "along c"}, "Pt4": {"Vzz_1e21_V_per_m2": -3.59, "asymmetry": 0.26, "Vzz_axis": "at right angles to c"}, "Cu": {"Vzz_1e21_V_per_m2": null}}}, "structure": {"cell": {"a": 3.861, "c": 11.576}, "sites": [["Ni", "1a", 0, 0, 0], ["Pt", "1c", 0.5, 0.5, 0], ["Pt", "2e", 0, 0.5, 0.5], ["Pt", "2h", 0.5, 0.5, 0.333], ["Pt", "4i", 0, 0.5, 0.1651], ["Cu", "2g", 0, 0, 0.3329]], "relaxed_in": "r²SCAN", "starting_structure": "a calculated one from the Alexandria database"}, "ground_state": {"method": "r²SCAN", "program": "our DFT code", "energy_above_hull_meV_per_atom": 8, "magnetic_order": "antiferromagnetic"}, "notes_on_the_results": {"notes": ["In 10²¹ V/m², Vzz comes out as −0.07 (asymmetry 0.00) at Cu. That isn't given as a value, since it changes much with the k-points.", "At Pt3, a coarser mesh of k-points changes the gradient by 7%.", "By Löwdin's projections in our DFT code, Pt2's d orbitals hold 8.99 electrons, and dxy + dx²−y² − (dxz + dyz)/2 − dz² is +0.10, with z along the axis of Vzz; Pt3's d orbitals hold 8.99 electrons, and dxy + dx²−y² − (dxz + dyz)/2 − dz² is +0.11, with z along the axis of Vzz; Pt4's d orbitals hold 8.97 electrons, and dxy + dx²−y² − (dxz + dyz)/2 − dz² is +0.10, with z along the axis of Vzz. These counts move charge from anions to cations, so they compare only between sites with like neighbours, and to about 0.03 electron. A positive imbalance makes Vzz more positive, but uneven p orbitals, which aren't counted, often outweigh it.", "The gradient at Pt1, Pt2, Pt3 and Pt4 is what is left of large parts that cancel.", "The gradient at Ni is less sure than the known error says. In our repeats of gradients over 0.3 × 10²¹ V/m² that passed our other checks, our DFT code's and VASP's sizes differed by over a quarter at 17 of 48 sites of Ni, against 4% of the sites of most other elements.", "At Ni, a coarser mesh of k-points may change the gradient by up to a quarter, or by 0.04 × 10²¹ V/m² where it is small.", "We haven't compared a gradient at Pt1, Pt2, Pt3 and Pt4 with measurement, so the known error doesn't cover it."]}, "run_times": {"this_property": ["Our DFT code, r²SCAN single point with electric field gradients (24 atoms, 576 k-points, spin-polarised): 4.4 min on 16 vCPUs (Intel Xeon).", "Our DFT code, r²SCAN single point with electric field gradients on a coarser k-mesh as a check (24 atoms, 243 k-points, spin-polarised): 2.1 min on 16 vCPUs (Intel Xeon).", "Our DFT code, r²SCAN single point (24 atoms, 243 k-points, spin-polarised): 48 s on 16 vCPUs (AMD EPYC).", "Together these used 1.9 vCPU-hours."]}}